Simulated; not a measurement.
{"title": "SnH₃* → SnH₂* + H*, at neighbouring atoms of two dimers in one row (Si–SnH₃ and Si–H) on Si(001)-2×1", "sort": "decomposition of an adsorbed fragment", "process": "epitaxy on Si from the vapour, or its doping, pretreatment or contamination", "equation": "SnH₃* → SnH₂* + H*", "surface": "Si(001)-2×1: rows of dimers, eight to a cell. It is clean but for the reacting site. The site is neighbouring atoms of two dimers in one row (Si and Si), of which the first bears SnH₃ and the second H. In the equation, * marks a group on the surface.", "series": [{"series": "decomposition of an adsorbed fragment, as the reaction changes (crystal: Si; face: (001)-2×1; cover of the other sites: none; site: neighbouring atoms of two dimers in one row; other atom's group: H)", "what_changes": "the reaction", "here": "SnH₃* → SnH₂* + H*, at neighbouring atoms of two dimers in one row (Si–SnH₃ and Si–H)"}, {"series": "decomposition of an adsorbed fragment, as the site changes (reaction: SnH₃* → SnH₂* + H*; crystal: Si; face: (001)-2×1; cover of the other sites: none; other atom's group: H)", "what_changes": "the site", "here": "at neighbouring atoms of two dimers in one row (Si–SnH₃ and Si–H)"}, {"series": "decomposition of an adsorbed fragment, as the crystal changes (reaction: SnH₃* → SnH₂* + H*; face: (001)-2×1; cover of the other sites: none; site: neighbouring atoms of two dimers in one row; other atom's group: H)", "what_changes": "the crystal", "here": "Si, at neighbouring atoms of two dimers in one row (Si–SnH₃ and Si–H)"}], "method": {"slab": "The slab has 7 atomic layers, and was built at the bulk's r²SCAN+rVV10 lattice constants. Its lowest two layers are held, as is the underside's ending of H. The top's reconstruction and cover were chosen, and weren't tested against others. For this record DFT relaxed all but the 64 held atoms of the slab's 149 (SnSi₁₁₂H₃₆), in a periodic cell of 15.37 by 15.37 Å at 90° (2.36 nm²) that is 25 Å high. Any DFT that went into making the slab beforehand, as for its lattice constants, was done in our DFT code, another plane-wave PAW code.", "dft": "Plane-wave PAW DFT in VASP 6.6.1, with a cutoff of 500 eV, the single k-point (0.25, 0.25), Gaussian smearing of 0.02 eV and a dipole correction. The PAW datasets are VASP's H_GW, Si and Sn_d, whose projectors are applied in real space on slabs. Structures were converged on r²SCAN+rVV10's own forces, to 0.03 eV/Å unless a doubt says otherwise, by our optimiser, in which a learned potential only chooses the next point, or for some of this step's minima by a preconditioned L-BFGS on DFT's forces alone. Each energy is then a single point from a fresh start, with its total moment held at a whole number. Where a closed shell on a slab had orbitals that polarise easily, or a narrow gap, a start with opposed moments was tried too, and a triplet if that won, if the gap was narrow or, in r²SCAN+rVV10, if one atom had filled and empty levels close together. A molecule with a small gap was tried at other total moments. Other methods began from r²SCAN+rVV10's moments, and on a slab kept an open shell's total. The lowest state is given, and that search can miss a lower one. The values in HSE06-D3(BJ), rev-vdW-DF2 and RPBE are such single points on r²SCAN+rVV10's structures, and not those methods' own minima or saddles. RPBE has no dispersion term, so can put a state that dispersion binds, as it does a large adsorbed molecule, far too high. The values on a finer k-mesh are single points on the same structures. Short launches in RPBE start each run, seed its spins, and print the charges of r²SCAN+rVV10's orbitals, which they then hold still. Their energies and forces, of which VASP can warn, aren't used.", "search": "Paths were searched with the potential PET-MAD (PET-MAD-S 1.6, learned from r²SCAN without spin), with D3(BJ) added. From 10 choices of reacting atoms it relaxed 110 poses with the bonds half made, tried to climb from 20 of them to saddles, and drove the bonds from 26 other starts, and found 4 paths, repeats included. The choices were of these sorts: the group's H moves to a surface Si atom that is bonded to its site, and its Sn atom bonds to a surface Si atom that is bonded to its site; the group's H moves to a surface Si atom that is bonded to its site, and its Sn atom bonds to a surface Si atom that is two bonds from its site; the group's H moves to a surface Si atom that is bonded to its site, and its Sn atom bonds to a surface Si atom that is three or more bonds from its site; the group's H moves to a surface Si atom that is two bonds from its site, and its Sn atom bonds to a surface Si atom that is bonded to its site; the group's H moves to a surface Si atom that is two bonds from its site, and its Sn atom bonds to a surface Si atom that is three or more bonds from its site; the group's H moves to a surface Si atom that is three or more bonds from its site, and its Sn atom bonds to a surface Si atom that is bonded to its site; the group's H moves to a surface Si atom that is three or more bonds from its site, and its Sn atom bonds to a surface Si atom that is two bonds from its site; the group's H moves to a surface Si atom that is three or more bonds from its site, and its Sn atom bonds to a surface Si atom that is three or more bonds from its site. One of the lowest paths was then tried in DFT. A path, or another reaction altogether, may exist.", "zero_point_terms": "They are harmonic, from the vibrations of 12 atoms at and around the reacting bonds, with all the others held. Each is for r²SCAN+rVV10's own states, and needn't suit a method whose value is between others. DFT's are from central differences of 0.03 Å, which soften the turning of an X–H, so that a free H₂'s or HF's reads up to about 200i cm⁻¹. "}, "known_errors": ["This sort of step missed our check against measurements. Against a barrier that we estimated from the measured lifetime of SiH₃ on Si(001) and an assumed prefactor, with zero-point terms added and the lowest of our mechanisms, r²SCAN+rVV10 was 0.34 eV too low (36% of its size). On the same structures the error was 0.34 eV (37%) in HSE06-D3(BJ), 0.53 eV (56%) in rev-vdW-DF2, 0.40 eV (43%) in RPBE. These checks, and any counts of repeated searches, are from calculations in our DFT code, another code. On our DFT code's structures for 81 cases, VASP's barriers and energies differed from that code's by a mean 0.016 eV in r²SCAN+rVV10 (1.4% of their mean size), by 0.009 eV or less in HSE06-D3(BJ) and RPBE (under 1%), and by 0.031 eV in rev-vdW-DF2 (3%). In the 38 quickest of 64 cases that were repeated whole, r²SCAN+rVV10's values differed by a median 0.013 eV (1%). But three of those searches ended with another path or site, and had values up to fourfold, or 1.5 eV, apart.", "In 94 random steps of this kind, a second search with two to four times the tries found a path more than 0.1 eV lower, or one with no barrier, in 6, where barriers averaged 1.0 eV. Six slower ones hadn't ended, and neither search can find a mechanism that wasn't among its routes.", "In our DFT code, a finer k-mesh moved barriers and reaction energies by under 0.01 eV on average (under 1%), and by 0.17 eV at most.", "Energies are electronic ones, extrapolated to no smearing, with no zero-point, thermal or entropy terms and no spin–orbit coupling. They hold for this slab and coverage, and the slab's size wasn't varied for this case."], "doubts": ["Some of these results are doubtful; see the notes after them."], "reacting_bonds": {"where_the_product's_search_began": "the group's H moves to a surface Si atom that is bonded to its site, and its Sn atom bonds to a surface Si atom that is two bonds from its site", "bonds_to_form": ["H148–Si12", "Sn146–Si7"], "bonds_to_break": ["Sn146–H148"]}, "outcome": "No path for this step was found, so the barrier is unknown. One search ended thus: “The search hadn't ended after 114 DFT calculations.” The product is the lowest that a separate search with the potential found, relaxed by DFT.", "values": [{"quantity": "barrier", "definition": "No path was found.", "eV": null}, {"quantity": "reaction energy", "definition": "The energy of the surface after the step less that of the surface before the step. It's negative where the step releases energy. The surface after is the lowest of 2 relaxed forms.", "eV": {"r²SCAN+rVV10": -1.43, "HSE06-D3(BJ)": -1.33, "rev-vdW-DF2": -1.15, "RPBE": -1.07, "r²SCAN+rVV10 on a finer k-mesh": -1.43}, "agreement": "The slab's 3 methods with dispersion agree on the sign, and span 0.28 eV, or 20% of r²SCAN+rVV10's value. RPBE, without dispersion, has the same sign as r²SCAN+rVV10.", "zero_point_term_to_add_eV": {"r²SCAN+rVV10": 0.05}}], "notes": ["HSE06-D3(BJ)'s exact exchange is on VASP's coarser grid (PRECFOCK = Fast). "], "states": {"about": "All of these are r²SCAN+rVV10's, unless a key names another method. An atom's number is its place in the cell, and a bonded neighbour is any atom within about 1.3 times the sum of the covalent radii, which at a saddle can be a mere contact. Energies count from the surface before the step, with any arriving gas far away. Stiff vibrations are the harmonic ones above 1300 cm⁻¹, of the atoms around the reacting bonds alone. An atom's moment is that within its Voronoi cell. A slab's gap and edges are those of the whole thin slab at its k-points, surface states and underside included, so they aren't the material's own. Those points omit Γ, so they can overstate even the slab's gap, and serve only to compare states. The dipole is the whole cell's, and is positive where its positive end is on top. Bader's charges are left out where their basins were doubtful, and on a slab with covalent bonds between like atoms, where their signs can mislead. Hirshfeld's are on another scale, and are usually several times smaller. ", "in_order": [{"state": "the surface before the step", "is": "a minimum", "energy_eV": 0.0, "lengths_Å": {"H148–Si12": 4.31, "Sn146–Si7": 4.34, "Sn146–H148": 1.71}, "stiff_vibrations_per_cm": [1902, 1911, 1919], "bonded_neighbours_Å": {"Si7": "Si8 2.33, Si19 2.37, Si23 2.39", "Si12": "Si24 2.34, Si28 2.35, Si11 2.40", "Sn146": "H148 1.71, H147 1.71, H149 1.71, Si11 2.58", "H148": "Sn146 1.71"}, "hirshfeld_charges_e": {"Si7": -0.08, "Si12": 0.02, "Sn146": 0.28, "H148": -0.09}, "moments_muB": {"cell": 0.0, "Si16": 0.63, "Si12": -0.62}, "gap_eV": {"r²SCAN+rVV10": 0.56, "HSE06-D3(BJ)": 0.91}, "band_edges_from_the_vacuum_eV": {"r²SCAN+rVV10": {"highest_filled": -5.2, "lowest_empty": -4.64}, "HSE06-D3(BJ)": {"highest_filled": -5.35, "lowest_empty": -4.44}}, "dipole_e_Å": -0.2}, {"state": "the surface after the step", "is": "a minimum", "energy_eV": -1.43, "lengths_Å": {"H148–Si12": 1.49, "Sn146–Si7": 2.65, "Sn146–H148": 4.2}, "stiff_vibrations_per_cm": [1846, 1868, 2157], "bonded_neighbours_Å": {"Si7": "Si23 2.35, Si19 2.39, Si8 2.40, Sn146 2.65", "Si12": "H148 1.49, Si24 2.34, Si28 2.35, Si11 2.41", "Sn146": "H149 1.72, H147 1.72, Si11 2.65, Si7 2.65", "H148": "Si12 1.49"}, "hirshfeld_charges_e": {"Si7": -0.02, "Si12": 0.07, "Sn146": 0.26, "H148": -0.07}, "moments_muB": {"cell": 2.0, "Si16": 0.64, "Si8": 0.63, "Si3": 0.54, "Si4": -0.48}, "gap_eV": {"r²SCAN+rVV10": 0.66, "HSE06-D3(BJ)": 1.01}, "band_edges_from_the_vacuum_eV": {"r²SCAN+rVV10": {"highest_filled": -5.17, "lowest_empty": -4.51}, "HSE06-D3(BJ)": {"highest_filled": -5.32, "lowest_empty": -4.31}}, "dipole_e_Å": -0.03}]}, "structures": {"about": "Positions in Å of the reacting groups and the atoms that hold them, with the vacuum along +z. The slab is periodic in its plane, so two bonded atoms may be printed a cell apart. The minima and saddles are r²SCAN+rVV10's.", "the surface before the step": "Si7 8.28 3.88 15.23; Si8 10.49 3.82 14.54; Si11 8.35 7.66 14.98; Si12 10.75 7.69 14.94; Si19 7.78 2.04 13.81; Si23 7.81 5.71 13.77; Si24 11.43 5.80 13.75; Si28 11.44 9.61 13.77; Sn146 7.28 7.55 17.32; H147 6.02 6.40 17.28; H148 8.42 7.10 18.52; H149 6.62 9.07 17.74", "the surface after the step": "Si7 8.38 4.02 15.00; Si8 10.78 3.91 14.93; Si11 8.40 7.54 14.98; Si12 10.80 7.64 14.97; Si19 7.76 2.00 13.88; Si23 7.87 5.77 13.51; Si24 11.44 5.78 13.70; Si28 11.41 9.59 13.79; Sn146 7.58 5.79 16.79; H147 5.86 5.79 16.87; H148 11.35 7.60 16.35; H149 8.20 5.80 18.40"}, "notes_on_the_results": {"doubts": ["In at least one state a bare dimer is flat, with opposed spins, where the clean face's are buckled. ", "The single point of the surface after the step has a force of 0.10 eV/Å, where the run that made its structure had 0.02."]}, "run_times": ["relaxations with the learned potential PET-MAD and D3(BJ) (149 atoms): 125 s on 8 vCPUs (Intel Xeon).", "r²SCAN+rVV10 relaxation in VASP, with the learned potential PET-MAD choosing the steps, 9 runs (149 atoms): 957 to 5,110 s each on 32 vCPUs (AMD EPYC, Intel Xeon).", "r²SCAN+rVV10 single point in VASP, after a rough start in RPBE, 13 runs (149 atoms): 2,200 to 40,740 s each on 32 vCPUs (AMD EPYC, Intel Xeon).", "search for the step's paths with the learned potential PET-MAD and D3(BJ) (149 atoms): 8,420 s on 16 vCPUs (AMD EPYC).", "r²SCAN+rVV10 search for saddles and their ends in VASP, with the learned potential PET-MAD choosing the steps (149 atoms): 86,657 s on 32 vCPUs (Intel Xeon).", "search for the lowest product with the learned potential PET-MAD and D3(BJ) (149 atoms): 391 s on 16 vCPUs (Intel Xeon).", "rev-vdW-DF2 single point in VASP, after a rough start in RPBE, 2 runs (149 atoms): 526 to 1,133 s each on 16 vCPUs (AMD EPYC).", "RPBE single point in VASP, after a rough start in RPBE, 2 runs (149 atoms): 457 to 809 s each on 16 vCPUs (AMD EPYC).", "HSE06-D3(BJ) single point in VASP, after a rough start in RPBE, 2 runs (149 atoms): 2,978 to 5,412 s each on 32 vCPUs (AMD EPYC, Intel Xeon).", "a run of VASP that needed more memory (149 atoms): 821 s on 32 vCPUs (Intel Xeon).", "a single point in VASP, with no result as it ran out of memory: 5,585 s on 32 vCPUs (Intel Xeon).", "r²SCAN+rVV10 force constants by finite differences in VASP, 2 runs (149 atoms): 18,584 to 19,032 s each on 32 vCPUs (AMD EPYC).", "r²SCAN+rVV10 relaxation in VASP, by a preconditioned L-BFGS, 2 runs (149 atoms): 2,434 to 10,190 s each on 32 vCPUs (AMD EPYC)."]}